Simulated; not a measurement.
{"formula": "CsGaSbH", "space_group": "P3m1", "property": "band gap", "method": {"name": "HSE06, without phonons or spin–orbit coupling, but for the values that name the coupling", "program": "dft", "known_error": "In our tests on 150 semiconductors to which it gave 1 to 4 eV, HSE06 missed the measured gap by 0.3 eV on average, and was up to about 1 eV too narrow in ionic ones."}, "notes": ["The change that spin–orbit coupling makes to the gap is from HSE06 made self-consistent with it.", "In our tests on 16 gaps under 4 eV, HSE06 with the coupling was 0.2 eV narrower than measured on average, and it can be 1 eV narrower in an ionic crystal."], "values": {"band_gap_eV": 1.35, "gap_type": "direct", "valence_top_at": "A", "conduction_bottom_at": "A", "least_direct_gap_eV": 1.35, "band_gap_with_spin_orbit_eV": 1.14, "least_direct_gap_with_spin_orbit_eV": 1.14}, "structure": {"cell": {"a": 4.417, "c": 6.57}, "sites": [["Cs", "1a", 0, 0, 0], ["Ga", "1b", "1/3", "2/3", 0.4222], ["Sb", "1c", "2/3", "1/3", 0.5531], ["H", "1b", "1/3", "2/3", 0.1759]], "relaxed_in": "r²SCAN+rVV10", "starting_structure": "a calculated one from the Alexandria database"}, "ground_state": {"method": "r²SCAN+rVV10", "program": "dft", "energy_above_hull_meV_per_atom": 0, "band_gap_eV": 1.01, "band_gap_with_spin_orbit_eV": 0.82, "magnetic_order": "none"}, "run_times": {"this_property": ["HSE06 single point (4 atoms, 144 k-points): 5 s on 16 vCPUs (AMD EPYC).", "HSE06 single point with band energies (4 atoms, 36 k-points, bands at 1 k-point): 13 s on 16 vCPUs (Intel Xeon).", "HSE06+SOC single point with band energies (4 atoms, 36 k-points, bands at 1 k-point): 31 s on 16 vCPUs (Intel Xeon).", "Together these used 13 vCPU-minutes."]}}